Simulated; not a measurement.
{"formula": "NaLiBaSn", "space_group": "F-43m", "property": "optical response and colour of a metal", "method": {"name": "r²SCAN", "program": "dft", "known_error": "In our tests on 21 metals, its reflectance near 633 nm missed the measured one by 4 percentage points in the median, but by 19 to 28 in copper, TiN and AuAl₂, and in an earlier test by 38 in VN."}, "notes": ["The spectrum is that of independent particles, without local fields or spin–orbit coupling. The free electrons' damping isn't calculated, but taken as 0.1 eV. The transitions between bands are smeared by 0.1 eV, and their lifetimes, which would smooth peaks and dips, are left out.", "A reflectance is a flat surface's at normal incidence, and the colour is that of its mirror reflection in daylight. They and ε are means over polarisations. The film is free-standing and has that mean ε, and the sunlight is AM1.5G. The sphere is far smaller than the wavelength, and a value for a range is a mean over photon energy. The dip is the lowest clear local minimum from 390 to 750 nm, and its place is only rough."], "caution": "Some of these results are doubtful; see the notes after them.", "values": {"unscreened_plasma_energy_of_free_electrons_eV": null, "lowest_plasmon_eV": null, "interband_onset_eV": null, "reflectance_percent": {"450 nm": 43, "550 nm": 39, "633 nm": 39, "650 nm": 39}, "permittivity_at_633_nm": {"ε1": 6.9, "ε2": 12}, "dip_in_reflectance": {"wavelength_nm": 660, "reflectance_percent": 39}, "interband_ε2": {"0.5 eV": 1.0, "0.75 eV": 16, "1 eV": 20, "1.25 eV": 16, "1.5 eV": 13, "2 eV": 12, "3 eV": 13, "5 eV": 3.9}, "colour_CIELAB": {"L*": 69, "a*": 2, "b*": -4, "C*": 4}, "sunlight_absorbed_by_an_opaque_piece_percent": 57, "daylight_through_a_10_nm_film_percent": 35, "absorption_of_a_small_sphere_in_water_um2_per_um3": {"400 to 700 nm": 14, "700 to 1350 nm": 6.1}, "mean_interband_ε2_from_800_to_2500_nm": 15}, "structure": {"cell": {"a": 7.668}, "sites": [["Na", "4a", 0, 0, 0], ["Li", "4b", 0.5, 0.5, 0.5], ["Ba", "4c", 0.25, 0.25, 0.25], ["Sn", "4d", 0.75, 0.75, 0.75]], "relaxed_in": "r²SCAN", "starting_structure": "a calculated one from the Alexandria database"}, "ground_state": {"method": "r²SCAN", "program": "dft", "energy_above_hull_meV_per_atom": 51, "magnetic_order": "none"}, "notes_on_the_results": {"notes": ["In this method it is a semimetal, whose few free carriers depend on how the Fermi level is smeared. Their plasma energy comes out about 1.2 eV, which is too rough to count as a value, and the plasmon gets none either.", "Up to 8 eV, the mean ε₂ of the transitions between bands has local peaks of 22 at 0.9 eV, 14 at 2.9 eV and 1.6 at 7.6 eV. It is already over 1 at 0.3 eV, the lowest energy that is looked at, so no onset is given.", "The absorption of a small sphere of it in water has no strong, clear peak between 0.5 and 5 eV, but rises to 130 μm² per μm³ by 5 eV. The sphere's plasmon needs ε₁ near −3.5 and a small ε₂."]}, "run_times": {"this_property": ["r²SCAN single point with independent-particle optics (4 atoms, 8×8×8 k-mesh, 56 bands, k·p interpolation between the k-points): 27 s on 4 vCPUs (Intel Xeon)."]}}